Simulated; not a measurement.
{"formula": "CuRhIrS4", "space_group": "Imma", "property": "plasma frequency and Fermi velocity", "method": {"name": "r²SCAN", "program": "The DFT code and BoltzTraP2 26.3.1", "known_error": "In our tests on 28 metals, its plasma frequencies missed the measured ones by 13% in the median and were mostly too high, most of all in the magnets Fe and FeSn, at 1.7 and 2.6 times the measured."}, "notes": ["BoltzTraP2 interpolated the bands from 171 irreducible k-points. The sums over the Fermi surface are at 300 K, without spin–orbit coupling. The plasma frequency is Drude's, unscreened. All electrons are taken to have one mean free path λ, which isn't calculated. Correlations that make electrons heavier are left out."], "structure": {"cell": {"a": 6.88, "b": 7.026, "c": 9.815}, "sites": [["Cu", "4e", 0, 0.25, 0.6281], ["Rh", "4c", 0.25, 0.25, 0.25], ["Ir", "4a", 0, 0, 0], ["S", "8h", 0, 0.0176, 0.2404], ["S", "8i", 0.2302, 0.25, 0.0083]], "relaxed_in": "r²SCAN", "starting_structure": "a calculated one from the Alexandria database"}, "values": {"plasma_frequency_eV": 2.0, "rms_fermi_velocity_1e5_m_per_s": 2.15, "resistivity_times_mean_free_path_1e-16_ohm_m2": 27.7, "lowest_plasma_frequency_eV": 1.86, "highest_plasma_frequency_eV": 2.11, "resistivity_times_mean_free_path_along_best_axis_1e-16_ohm_m2": 25.3, "resistivity_times_mean_free_path_along_worst_axis_1e-16_ohm_m2": 31.3}, "ground_state": {"method": "r²SCAN", "program": "dft", "energy_above_hull_meV_per_atom": 0, "magnetic_order": "none"}, "notes_on_the_results": {"notes": ["The plasma frequency is 2.11 eV along c, 2.03 along b and 1.86 along a, with a root mean square of 2.00. On their own k-mesh, these sums have 0.56 states per eV and atom at the Fermi level.", "The resistivity times λ is 25.3 × 10⁻¹⁶ Ω m² along c, 27.2 along b and 31.3 along a, with a harmonic mean of 27.7."]}, "run_times": {"this_property": ["r²SCAN single point with band energies, 3 runs (14 atoms, 192 k-points): from 12 s (bands at 58 k-points) to 18 s (bands at 320 k-points) on 16 vCPUs (AMD EPYC), summing to 47 s.", "BoltzTraP2, band interpolation and Boltzmann transport, 2 runs (14 atoms, 6 bands): 4 s (58 irreducible k-points) and 4 s (171 irreducible k-points) on 4 vCPUs (AMD EPYC).", "Together these used 13 vCPU-minutes."]}}